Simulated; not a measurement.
{"formula": "Cs2SrBr3Cl", "space_group": "Immm", "property": "Bader charges", "method": {"name": "r²SCAN+rVV10, with Bader's analysis of the density", "program": "our DFT code", "known_error": "In our tests on over 100 crystals, our DFT code's and VASP's mean charges of an element differed by 0.01 e in the median, and by about 0.3 e at most, in perchlorates, where our DFT code's match a calculation with all the electrons."}, "notes": ["A Bader charge is not an oxidation state: in a salt it's usually smaller, and in an alloy it also counts how the atoms share the space.", "Our own script averages the atoms' charges, and gives any maximum of the density on a bond between two like atoms of a non-metal or metalloid to those atoms.", "The remaining notes are on the crystal's structure and ground state.", "The gap of a halide in r²SCAN+rVV10 is typically 25 to 35% too narrow, by our tests."], "values": {"mean_charges_e": {"Cs": 0.87, "Sr": 1.57, "Br": -0.82, "Cl": -0.84}, "mean_basin_volumes_Å3": {"Cs": 42.1, "Sr": 18.0, "Br": 46.7, "Cl": 36.1}}, "structure": {"cell": {"a": 5.584, "b": 5.844, "c": 18.123}, "sites": [["Cs", "4i", 0, 0, 0.3601], ["Sr", "2a", 0, 0, 0], ["Br", "2d", 0.5, 0, 0.5], ["Br", "4i", 0, 0, 0.1658], ["Cl", "2b", 0, 0.5, 0.5]], "relaxed_in": "r²SCAN+rVV10", "starting_structure": "a calculated one from the Alexandria database"}, "ground_state": {"method": "r²SCAN+rVV10", "program": "our DFT code", "energy_above_hull_meV_per_atom": 45, "magnetic_order": "none"}, "notes_on_the_results": {"notes": ["The basins leave out 6% of the cell, where the density is under 0.001 electrons per bohr³."]}, "run_times": {"this_property": ["Our DFT code, r²SCAN+rVV10 single point with Bader charges (7 atoms, 147 k-points): 24 s on 4 vCPUs (Intel Xeon)."]}}